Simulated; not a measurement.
{"formula": "Cd4Te3Se", "space_group": "P-43m", "property": "doping limits", "method": {"name": "r²SCAN+rVV10 supercells of the charged native defects, at one k-point, corrected for their size, and set against HSE06's band edges", "program": "VASP 6.6.1, with our DFT code for the band edges and the permittivity, and pydefect 0.10.1 for the correction", "known_error": "Where two crystals' limits differed by 0.75 eV or more, the one with the lower value had reached the higher measured carrier density in 26 of 26 p-type pairs, mostly against three oxides, and 36 of 47 n-type ones, and in wide gaps the limits can be too hopeful by 0.7 eV or more."}, "notes": ["The limits are from vacancies of Cd, Te and Se; interstitial Cd, Te and Se; the antisites Se on Cd, Te on Cd, Cd on Se and Cd on Te. Net charges are in brackets, with any spin. With its electrons paired, each is taken at its usual charges, or, if it has none, at growing charges of both signs, up to one that is too great for it, and beyond 4 only as far as its ions' full charges lead. Unpaired electrons are tried where one of those states has a level for them. A listed state needn't be the defect's stable one anywhere in the gap, and at a high charge may include carriers that the host traps beside it. The supercell has 48 atoms, and its images lie 11.1 Å apart. There, at one mean-value k-point, away from Γ, VASP relaxed 54 defect structures with PBEsol, and then, with r²SCAN+rVV10, each defect's best at each charge that it held. A relaxation stops, often at its first step in the second functional, once it is predicted to gain under 4 meV more in the first or 8 meV in the second, and that gain is counted. One that runs out of steps may have up to 50 meV left. The size correction (after Kumagai and Oba) uses a static permittivity of 10.5.", "A limit is the Fermi level at which the first of these native defects costs nothing, and says nothing of whether a dopant dissolves or is shallow.", "The remaining notes are on the crystal's structure and ground state.", "Without spin–orbit coupling, a narrow gap in r²SCAN+rVV10 of a compound of Sb, Te, Hg or Tl can be too wide as well as too narrow.", "With spin–orbit coupling a gap in r²SCAN+rVV10 is usually too narrow, so it needn't be nearer the real one than the gap without."], "caution": "Some of these results are doubtful; see the notes after them.", "structure": {"cell": {"a": 6.414}, "sites": [["Cd", "4e", 0.2409, 0.2409, 0.2409], ["Te", "3c", 0, 0.5, 0.5], ["Se", "1a", 0, 0, 0]], "relaxed_in": "r²SCAN+rVV10", "starting_structure": "an ordered model of a disordered alloy, made by putting other elements into a structure from the Materials Project or the Crystallography Open Database and relaxing it with the learned potential PET-OMat"}, "values": {"host_band_gap_eV": 1.44, "p_type_limit_above_valence_band_eV": -0.21, "n_type_limit_below_conduction_band_eV": -0.52, "growth_for_these_limits": "the best for each doping"}, "ground_state": {"method": "r²SCAN+rVV10", "program": "our DFT code", "energy_above_hull_meV_per_atom": 11, "magnetic_order": "none"}, "notes_on_the_results": {"notes": ["Aligned by the mean electrostatic potential, HSE06's valence-band top lies 0.23 eV below r²SCAN+rVV10's, and its conduction-band bottom 0.21 eV above r²SCAN+rVV10's, whose gap is 1.01 eV with the supercell's settings. These values leave out spin–orbit coupling, which narrows the ground state's gap by 0.23 eV. The chemical potentials are bounded by the crystal's competing phases, calculated in our DFT code with r²SCAN+rVV10 at 0 K. Any lower form of its own formula is ignored. These energies put the crystal 11 meV per atom above its competing phases of other formulas, which is within the functional's error, so it is taken as level with them, which narrows the chemical potentials' range or fixes them.", "p-type limit: −0.21 eV, counted from the valence-band top into the gap, and so inside the band. Only with the Fermi level there would interstitial Cd (2+) cost nothing. By HSE06's edges that is too near the edge to tell whether p-type doping is hindered. This is with chemical potentials, counted from the elements at 0 K, of −1.03 eV for Cd, 0.00 eV for Te and −0.42 eV for Se, in equilibrium with elemental Te, solid CdSe from the Materials Project and solid CdTe from the Materials Project.", "In that growth, with the Fermi level at the valence-band top, the formation energies, in the order in which the donors would pin it, are 0.42 eV for interstitial Cd (2+), 0.86 eV for Te on Cd (2+), 0.95 eV for the Se vacancy (2+), 1.18 eV for the Te vacancy (2+), 2.72 eV for Cd on Se (4+), 3.08 eV for Cd on Te (4+), 1.59 eV for Se on Cd (2+), 2.65 eV for Cd on Se (3+, spin 1/2), 2.86 eV for Cd on Te (3+, spin 1/2), 1.09 eV for Te on Cd (+, spin 1/2), 2.25 eV for Cd on Se (2+), 2.44 eV for Cd on Te (2+), 1.57 eV for Se on Cd (+, spin 1/2), 1.78 eV for interstitial Cd (+, spin 1/2), 3.01 eV for the Te vacancy (+, spin 1/2), 3.24 eV for Cd on Se (+, spin 1/2) and 3.28 eV for Cd on Te (+, spin 1/2). Where a defect costs more at a greater charge, by these energies it never takes that charge with the Fermi level in the gap. Interstitial Cd (2+) has 1 Se at 2.73 Å, 3 Te at 2.84 Å and 3 Cd at 3.31 Å.", "n-type limit: −0.52 eV, counted from the conduction-band bottom into the gap, and so inside the band. Only with the Fermi level there would the Cd vacancy (2−) cost nothing. This is with chemical potentials, counted from the elements at 0 K, of 0.00 eV for Cd, −1.03 eV for Te and −1.45 eV for Se, in equilibrium with elemental Cd, solid CdSe from the Materials Project and solid CdTe from the Materials Project.", "In that growth, with the Fermi level at the conduction-band bottom, the formation energies, in the order in which the acceptors would pin it, are 1.03 eV for the Cd vacancy (2−), 1.81 eV for the Se vacancy (2−), 1.81 eV for the Te vacancy (2−), 4.97 eV for Cd on Se (4−), 3.91 eV for Cd on Se (3−, spin 1/2), 5.23 eV for Cd on Te (4−), 2.64 eV for Cd on Se (2−), 2.68 eV for Cd on Te (2−), 4.08 eV for Cd on Te (3−, spin 1/2), 3.45 eV for interstitial Se (2−), 1.82 eV for the Se vacancy (−, spin 1/2), 1.84 eV for the Te vacancy (−, spin 1/2), 1.89 eV for the Cd vacancy (−, spin 1/2), 2.18 eV for Cd on Te (−, spin 1/2), 2.22 eV for Cd on Se (−, spin 1/2), 4.61 eV for interstitial Te (2−), 3.45 eV for interstitial Se (−, spin 1/2) and 4.32 eV for interstitial Te (−, spin 1/2). Where a defect costs more at a greater charge, by these energies it never takes that charge with the Fermi level in the gap. Around the Cd vacancy (2−), its nearest Se (at first 2.68 Å away) moves about 0.1 Å inwards, and its 3 nearest Te (at first 2.81 Å away) move about 0.3 Å inwards.", "Se on Cd (4+), Se on Cd (3+), Te on Cd (4+) and Te on Cd (3+) are left out, since each doesn't hold that charge here, and takes electrons from the valence band or from distant atoms. Whether a defect holds a charge was tested only in PBEsol or r²SCAN, so a state that is left out might be held with the Fermi level between r²SCAN's band edge and HSE06's. The p-type limit lies beyond r²SCAN's own band edge, so such a state could pin the Fermi level sooner. A hole or an electron in a wide orbital that is made of a band's own states is taken to move with that band's edge from r²SCAN to HSE06. The formation energies above include that change, which is 0.21 eV for Cd on Te (3−, spin 1/2).", "Another form of this crystal is 3 meV per atom lower, so this one may be unstable to a distortion that this supercell can't hold."]}, "run_times": {"this_property": ["Our DFT code, r²SCAN single point, 2 runs (8 atoms): 7 s (32 k-points) and 11 s (128 k-points) on 4 vCPUs (AMD EPYC).", "Our DFT code, r²SCAN single point with band energies, 3 runs (8 atoms): from 4 s (32 k-points, bands at 2 k-points) to 10 s (5×5×5 k-mesh, bands at 4 k-points) on 4 vCPUs (AMD EPYC), summing to 21 s.", "Our DFT code, HSE06 single point (8 atoms, 54 k-points): 25 s on 16 vCPUs (AMD EPYC).", "Our DFT code, r²SCAN DFPT Γ-point phonons, permittivity and Born charges with their ground state (8 atoms, 5×5×5 k-mesh, 7×7×7 k-mesh for the density and further k-points of its own for the field's response): 68 s on 16 vCPUs (AMD EPYC).", "pydefect, finite-size charge corrections, 89 runs: 2 to 3 s each on 4 vCPUs (AMD EPYC), summing to 3.0 min.", "Its runs, timed or not, include those on the perfect crystal, and any on an element, but not those behind its hull of competing phases."]}}